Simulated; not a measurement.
{"formula": "Na3TiV3O8", "space_group": "C2/m", "property": "magnetic ground state among collinear orders", "method": {"name": "r²SCAN+U (U = 1.4 eV on Ti and 1 eV on V)", "program": "dft", "known_error": "On oxides and halides with a U in our tests, it told rightly whether a magnet has a net moment or is an antiferromagnet in 158 of 184, missed measured ordered moments by 0.3 μB on average, and gave an order to 10 of 11 that really have none. Its competing phases and elements may have used any of our builds. Put on one zero, their energies agreed within 0.13 meV per atom in nine of ten, but about one magnetic run in fifty ended in another state."}, "notes": ["The moments are spins alone, and a site's is that within a sphere whose radius is about 0.4 of its atom's shortest bond.", "A label such as V2 counts that element's sites, in the structure's order.", "In our tests on oxides, the gap in r²SCAN with a U missed measured ones by 0.5 eV on average, and was about as often too wide as too narrow.", "With a U, an order of the d orbitals can distort a crystal far more than it really does."], "caution": "Some of these results are doubtful; see the notes after them.", "structure": {"cell": {"a": 10.433, "b": 5.92, "c": 6.42, "beta": 122.22}, "sites": [["Na", "2a", 0, 0, 0], ["Na", "4e", 0.25, 0.25, 0], ["Ti", "2c", 0, 0, 0.5], ["V", "2d", 0, 0.5, 0.5], ["V", "4f", 0.25, 0.25, 0.5], ["O", "4i", 0.2252, 0, 0.6911], ["O", "4i", 0.2624, 0, 0.2993], ["O", "8j", 0.0137, 0.2443, 0.3066]], "relaxed_in": "r²SCAN+U (U = 1.4 eV on Ti and 1 eV on V)", "starting_structure": "a guess, made by putting other elements into another crystal's structure, and relaxing or resizing it with learned potentials"}, "values": {"magnetic_order": "ferrimagnetic", "kind_of_order_is_decided_in_this_method": false, "net_moment_μB_per_formula_unit": 2.0, "magnetisation_T": 0.14, "site_moments_μB": {"V2": 1.51, "V1": -1.5}, "list_of_orders": [{"order": "the ground state's order (spins opposed in 2/3 of the V–V pairs at 2.98 Å, 2/3 at 5.17 Å and 2/3 at 5.70 Å)", "energy_meV_per_magnetic_atom": -3.2}, {"order": "spins opposed in 2/3 of the V–V pairs at 2.98 Å, 2/3 at 5.17 Å and 1/3 at 5.70 Å", "energy_meV_per_magnetic_atom": -3.2}, {"order": "spins opposed in 1/3 of the V–V pairs at 2.98 Å, 2/3 at 5.17 Å and 1/3 at 5.70 Å", "energy_meV_per_magnetic_atom": -2.9}, {"order": "spins opposed in 2/3 of the V–V pairs at 2.98 Å, 1/3 at 5.17 Å and 2/3 at 5.70 Å", "energy_meV_per_magnetic_atom": -2.6}, {"order": "parallel spins", "energy_meV_per_magnetic_atom": 0}]}, "ground_state": {"method": "r²SCAN+U", "program": "dft", "energy_above_hull_meV_per_atom": 6}, "notes_on_the_results": {"notes": ["By their coarse meshes of k-points, the list's energies can be several meV off.", "The crystal's relaxation began in space group R-3m with 15 atoms in the primitive cell, and didn't keep that symmetry.", "The magnetic order is undecided, since the lowest states are too close to rank with confidence. One of them has opposed spins and no net moment, and the values are for another. Spins are parallel out to 2.96 Å, and opposed in all of the V1–V2 pairs at 3.00 Å.", "This is the lowest state found from eight collinear starts. The list's distances and energies, per V, are from rougher runs with fewer k-points, on the structure relaxed from parallel spins. With the two compared states relaxed and with the full k-points, this state lies 22 meV per V below parallel spins. The gap depends on the order: in r²SCAN+U and on the same k-points, another state, with opposed spins and no net moment, has a gap that is 0.07 eV wider. The list leaves out further states, from −2.5 up.", "This order ends lower than in the list, after a relaxation that strains the crystal by up to 1.1% and shifts atoms by up to 0.05 Å.", "The electrons with a U may settle in several states, and this is the lowest that a search found in this cell. The orbitals with a U have less symmetry than the starting structure, and the atoms were free to follow."]}}